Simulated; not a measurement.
{"formula": "Rb6BiSb", "space_group": "P-6m2", "property": "spin–orbit splittings at the band edges", "method": {"name": "r²SCAN with spin–orbit coupling", "program": "dft", "known_error": "In our tests on 11 semiconductors with no atom heavier than tellurium, r²SCAN's split-off energies were typically 5% under the measured ones (in Carrier and Wei, arXiv:cond-mat/0403409), while its gaps are usually too narrow, and its spin splittings have had only one test against measurement (Sakano et al., arXiv:1205.3005)."}, "notes": ["The bands, and so the gap, were made self-consistent with spin–orbit coupling, with no atom moved.", "Coordinates of k are in the reciprocal axes of the conventional cell.", "The remaining notes are on the crystal's structure and ground state.", "The ground state's two gaps alone don't show whether spin–orbit coupling has inverted the bands.", "Without spin–orbit coupling, the gap in r²SCAN+rVV10 of a compound of Pb, Bi or Po can be far wider than the real one, as it is in PbTe and Bi₂Te₃.", "With spin–orbit coupling a gap in r²SCAN+rVV10 is usually too narrow, unless the bands are inverted, so it needn't be nearer the real one than the gap without."], "caution": "Some of these results are doubtful; see the notes after them.", "structure": {"cell": {"a": 6.356, "c": 11.217}, "sites": [["Rb", "1a", 0, 0, 0], ["Rb", "1b", 0, 0, 0.5], ["Rb", "2h", "1/3", "2/3", 0.3355], ["Rb", "2i", "2/3", "1/3", 0.1686], ["Bi", "1c", "1/3", "2/3", 0], ["Sb", "1f", "2/3", "1/3", 0.5]], "relaxed_in": "r²SCAN+rVV10", "starting_structure": "a calculated one from the Open Quantum Materials Database"}, "values": {"r²SCAN_gap_without_the_coupling_eV": 0.33, "r²SCAN_gap_with_the_coupling_eV": 0.11, "valence_top_at": "near k = (0.5, 0, 0.25)", "conduction_bottom_at": "Γ", "valence_spin_splitting_meV": 38, "valence_spin_splitting_coefficient_α_eV_Å": 0.2, "conduction_spin_splitting_meV": 0, "conduction_spin_splitting_coefficient_α_eV_Å": "under 0.05"}, "ground_state": {"method": "r²SCAN+rVV10", "program": "dft", "energy_above_hull_meV_per_atom": 4, "magnetic_order": "none"}, "notes_on_the_results": {"notes": ["In so narrow a gap the coupling may have inverted the bands, which this calculation doesn't check.", "Without the coupling, the valence edge at M has three levels within 216 meV. With it, the second pair of levels there lies 232 meV lower than the first, and the third 513 meV lower. The closest fit to one threefold level has a split-off energy of 367 meV. That doesn't count as a value, since the fit misses one of the levels by 49 meV.", "Without the coupling, the conduction edge isn't a threefold level that lies clear of the other bands, so it gets no split-off energy.", "Spins at the valence edge: the band's two branches lie 38 meV apart. The edge lies 0.140 Å⁻¹ from M, where time reversal makes them meet, and 18 meV higher than the band there. Near M they part by 2αk, with a linear coefficient α of 0.20 eV Å along [0 0 1], 0.08 along [0 1 0], and next to nothing at right angles to both. The spins turn the opposite way to k as k goes round the point, in Dresselhaus's pattern. Their component along any one axis makes up at most 84% of their squared length, with each direction of k weighted by its splitting squared. The points that are equivalent to it, or nearly, have other axes, and over them all the share is 42%. Rashba's pattern makes up 14% of the spins' squared length, with the same weights.", "Spins at the conduction edge: the band's two branches lie within 1 meV of each other. Near Γ they have no splitting that is linear in k, or one with a coefficient under 0.05 eV Å."]}, "run_times": {"this_property": ["r²SCAN single point, 2 runs (8 atoms): 14 s (32 k-points) and 22 s (144 k-points) on 4 vCPUs (Intel Xeon).", "r²SCAN single point with band energies, 2 runs (8 atoms, 75 k-points): 21 s (bands at 18 k-points) and 33 s (bands at 56 k-points) on 4 vCPUs (Intel Xeon).", "r²SCAN+SOC single point with band energies (8 atoms, 75 k-points, with a search for the band edges over many further k-points): 43 s on 16 vCPUs (Intel Xeon).", "Together these used 17 vCPU-minutes."]}}